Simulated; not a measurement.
{"formula": "La5V3O7Se6", "space_group": "Pmmn", "property": "band gap", "method": {"name": "HSE06, without phonons or spin–orbit coupling", "program": "dft", "known_error": "In our tests on seven magnetic oxides of Ti or V, HSE06's gap was 0.9 to 2.2 eV wider than the measured one."}, "notes": ["The least direct gap is taken within one spin.", "HSE06 can hold up moments and open a false gap in a compound that is really a metal, as many with one d electron or a mixed valence are.", "Coordinates of k are in the reciprocal axes of the conventional cell.", "The remaining notes are on the crystal's structure and ground state.", "One compound that might be among its lowest competing phases, La₁₃V₇O₁₅Se₁₆ (space group Cmc2_1, with 102 atoms in its primitive cell), went uncalculated, so the energy above the hull may be too low.", "Without a U, r²SCAN can turn an insulating oxide or halide with moments into a metal.", "r²SCAN can give a metal moments that are too large, or that the real one lacks, and can choose the wrong order."], "caution": "Some of these results are doubtful; see the notes after them.", "values": {"band_gap_eV": 0.58, "gap_type": "indirect", "valence_top_at": "zone-boundary point k = (0.5, 0.5, 0)", "conduction_bottom_at": "Γ", "least_direct_gap_eV": 0.63, "least_direct_gap_at": "zone-boundary point k = (0.5, 0.5, 0)"}, "structure": {"origin_choice": 2, "cell": {"a": 3.925, "b": 18.196, "c": 10.542}, "sites": [["La", "2a", 0.25, 0.25, 0.2282], ["La", "4e", 0.25, 0.0845, 0.5898], ["La", "4e", 0.25, 0.6362, 0.0164], ["V", "2b", 0.25, 0.75, 0.3129], ["V", "4e", 0.25, 0.055, 0.2492], ["O", "2b", 0.25, 0.75, 0.898], ["O", "4e", 0.25, 0.1278, 0.1174], ["O", "4e", 0.25, 0.5021, 0.3942], ["O", "4e", 0.25, 0.6514, 0.2942], ["Se", "2a", 0.25, 0.25, 0.5346], ["Se", "2a", 0.25, 0.25, 0.8624], ["Se", "4e", 0.25, 0.0158, 0.856], ["Se", "4e", 0.25, 0.6304, 0.6439]], "relaxed_in": "r²SCAN", "starting_structure": "a measured one from the Crystallography Open Database"}, "ground_state": {"method": "r²SCAN", "program": "dft", "energy_above_hull_meV_per_atom": 0, "band_gap_eV": 0.0, "magnetic_order": "ferromagnetic", "kind_of_order_is_decided_in_this_method": false}, "notes_on_the_results": {"notes": ["Both edges belong to the majority spin.", "HSE06's state is the lower of two that were found with the d or f orbitals filled differently, by 4 meV per atom.", "The structure was relaxed as a metal's, since r²SCAN leaves it no gap.", "The remaining notes are on the crystal's structure and ground state.", "The magnetic order is undecided, since the lowest states are too close to rank with confidence.", "The ground state's Fermi level lies about 0.2 eV above a gap of about 0.5 eV, with 2 electrons between them for every 42 atoms."]}, "run_times": {"this_property": ["HSE06 single point with band energies, 3 runs (42 atoms, 10 k-points, spin-polarised): from 12 min (bands at 3 k-points) to 19 min (bands at 8 k-points) on 32 vCPUs, summing to 47 min.", "PBEsol+U single point, 4 runs (42 atoms, 6 k-points, spin-polarised): 52 to 83 s each on 4 vCPUs (AMD EPYC), summing to 4.3 min.", "PBEsol+U search for the lowest filling of the orbitals (42 atoms, 6 k-points, spin-polarised, light settings): 10 min on 16 vCPUs (AMD EPYC).", "Together these used 28 vCPU-hours."]}}